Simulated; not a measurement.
{"title": "The residual resistivity of Mo (bcc) with Sb on sites of Mo, 12.0 for each 100 of all its sites", "composition, at.%": {"Mo": 88.0, "Sb": 12.0}, "the perfect crystal": "Mo (bcc), Im-3m (229)", "series": ["The residual resistivity of Mo (bcc) with Sb on sites of Mo", "The residual resistivity of Mo (bcc) with defects, about 12 for each 100 of all the crystal's sites", "The residual resistivity of metals with Sb on sites of the host, about 12 for each 100 of all the crystal's sites"], "method": "The Kubo–Greenwood formula, summed by our own script on the levels and velocities of plane-wave PAW DFT in VASP 6.6.1, in r²SCAN, PBEsol and LDA, all on structures that PBEsol relaxed at 400 eV on 2×2×2 k-points. Each method has one self-consistent run on each cell, on 8 other inequivalent k-points, at 400 eV, with a Gaussian smearing of 0.1 eV and the PBE PAW datasets Mo and Sb. The runs have no spin, and no moments were tried. A periodic cell conducts perfectly by itself, so each one's conductivity, as a mean over directions, was summed with an added scattering rate η of 0.1 to 0.5 eV (a Lorentzian's half width), and fitted to 1/(ρ + aη) + cη. The result is the cells' mean ρ, and the extrapolation is our own. The atoms are at rest, so it leaves out phonons, as well as grain boundaries, surfaces, spin–orbit coupling and localisation beyond the cell.", "structures found by": "Three supercells of different shapes each had 200 Mo sites. In each, 24 random Mo atoms were replaced by Sb. Each cell was shaken and relaxed on the learned potential PET-MAD, and PBEsol then relaxed its atoms and its cell. The disorder is frozen in, and wasn't annealed. We didn't calculate whether the crystal would hold so much, or would hold it in this form, so a real film may instead have other defects, clusters or a second phase.", "our tests": "We compared about 680 of our results with about 3 defects for each 100 sites, in PBEsol, with the dilute limit by another method and program, which they needn't match exactly. In hosts with ample carriers, about 530 defects with no spin gave a median of 0.99 times that limit, with four fifths between 0.78 and 1.22 times, and all between 0.3 and 2.5. Another 70 weak scatterers, whose limit is under 5 µΩ·cm, gave 0.8 to 2.3 times, and 34 that were run with spin 0.2 to 1.9. In semimetals and other hosts with few carriers, 46 gave 0.1 to 3.3 times. That leaves out the cases that we call unresolved and ten whose guests lay in another place, and no larger amount was compared. The functionals share these errors, so their spread is no bound on them.", "lab check": "This method narrowly passed its lab check on crystals. r²SCAN (or PBEsol, for three with moments) was off by a factor of 1.32 on average, where our limit for passing is 1.35, against the measured residual resistivities of 21 crystals with 2 to 26% of vacancies or solutes. It gave 0.6 to 1.3 times the measured value, but 3.5 times for one nitride whose perfect crystal is unstable. It put in the right order all ten pairs that differ only in amount, and whose measured values differ by over 20%. None had interstitials or exchanged atoms, and none was of NiAl, TiN, Ru, Mo, Rh or Ir.", "results": {"r²SCAN": {"the residual resistivity, in µΩ·cm": 108, "the same from each cell alone, µΩ·cm": [121, 108, 94.9], "the same from η of 0.2 to 0.6 eV, µΩ·cm": 109, "the same for the perfect crystal, which should give zero, µΩ·cm": 0.1, "states at the Fermi level, per eV and atom": 0.53, "the perfect crystal's states there": 0.52}, "PBEsol": {"the residual resistivity, in µΩ·cm": 99.8, "the same from each cell alone, µΩ·cm": [108, 102, 89.2], "the same from η of 0.2 to 0.6 eV, µΩ·cm": 101, "the same for the perfect crystal, which should give zero, µΩ·cm": 0.1, "states at the Fermi level, per eV and atom": 0.59, "the perfect crystal's states there": 0.57}, "LDA": {"the residual resistivity, in µΩ·cm": 98.1, "the same from each cell alone, µΩ·cm": [106, 100, 87.6], "the same from η of 0.2 to 0.6 eV, µΩ·cm": 99.7, "the same for the perfect crystal, which should give zero, µΩ·cm": 0.1, "states at the Fermi level, per eV and atom": 0.59, "the perfect crystal's states there": 0.57}}, "the methods' range, as % of their mean": 10, "the resistivity over the number of defects for each 100 of all the sites, µΩ·cm": {"r²SCAN": 9.0, "PBEsol": 8.3, "LDA": 8.2}, "each element's rough share of the states at the Fermi level within the atoms' spheres, in r²SCAN, %": {"Mo": 97, "Sb": 3}, "the relaxed cells, in PBEsol": {"density, g/cm³": 10.4, "the perfect crystal's density, g/cm³": 10.5, "swelling over the perfect crystal with as many sites, % by volume (unsure by 0.5 points or more)": 3.6, "the largest principal strain of any cell against the perfect crystal, at equal volumes, % (unsure by up to 2 points)": 0.3, "rms move of the atoms from their sites, Å": 0.09, "shortest and typical distance from an atom of the first element to the nearest of the second, Å": {"Sb–Sb": [2.87, 3.13], "Sb–Mo": [2.66, 2.72], "Mo–Mo": [2.54, 2.65]}}, "the first cell": {"vectors, Å": [[-3.173, -6.307, -12.645], [3.174, -12.608, 6.319], [-14.196, -1.566, 4.716]], "atoms, Å": [["Mo", -9.44, -18.95, -3.17], ["Mo", -7.77, -17.38, -4.72], ["Mo", -6.35, -15.81, -6.27], ["Mo", -6.31, -18.92, -3.19], ["Mo", -4.69, -17.34, -4.72], ["Mo", -3.21, -15.83, -6.25], ["Mo", -1.59, -17.32, -4.72], ["Mo", -14.23, -14.2, -4.73], ["Mo", -14.23, -17.31, -1.58], ["Mo", -12.51, -15.75, -3.18], ["Mo", -11.03, -14.14, -4.7], ["Mo", -9.46, -12.59, -6.32], ["Mo", -7.8, -11.02, -7.9], ["Mo", -6.34, -9.43, -9.47], ["Mo", -4.76, -7.86, -11.08], ["Mo", -11.0, -17.34, -1.53], ["Mo", -7.81, -14.12, -4.73], ["Mo", -6.34, -12.56, -6.28], ["Mo", -4.74, -11.02, -7.89], ["Mo", -3.25, -9.5, -9.52], ["Mo", -7.81, -17.37, -1.54], ["Mo", -6.29, -15.75, -3.14], ["Mo", -4.74, -14.18, -4.74], ["Mo", -3.21, -12.58, -6.28], ["Mo", -1.61, -11.0, -7.93], ["Mo", -4.71, -17.33, -1.59], ["Mo", -3.19, -15.76, -3.14], ["Mo", -1.64, -14.21, -4.75], ["Mo", -0.06, -15.69, -3.12], ["Mo", -15.77, -9.44, -6.35], ["Mo", -14.15, -7.92, -7.91], ["Mo", -14.23, -11.01, -4.77], ["Mo", -12.61, -9.45, -6.33], ["Mo", -11.08, -7.82, -7.94], ["Mo", -12.54, -12.56, -3.22], ["Mo", -11.02, -11.0, -4.67], ["Mo", -7.85, -7.83, -7.95], ["Mo", -6.36, -6.28, -9.49], ["Mo", -12.54, -15.78, 0.0], ["Mo", -11.04, -14.15, -1.56], ["Mo", -9.41, -12.6, -3.15], ["Mo", -7.84, -11.04, -4.71], ["Mo", -6.34, -9.45, -6.32], ["Mo", -4.77, -7.89, -7.94], ["Mo", -3.31, -6.3, -9.45], ["Mo", -11.0, -17.28, 1.6], ["Mo", -9.42, -15.76, -0.02], ["Mo", -7.83, -14.13, -1.55], ["Mo", -6.28, -12.59, -3.16], ["Mo", -4.74, -11.04, -4.74], ["Mo", -3.26, -9.49, -6.3], ["Mo", -7.9, -17.36, 1.54], ["Mo", -6.27, -15.77, -0.02], ["Mo", -4.73, -14.19, -1.62], ["Mo", -3.18, -12.58, -3.14], ["Mo", -1.64, -10.99, -4.76], ["Mo", -3.16, -15.78, -0.03], ["Mo", -1.65, -14.24, -1.58], ["Mo", -0.02, -15.73, -0.02], ["Mo", -14.14, -7.88, -4.76], ["Mo", -12.63, -6.33, -6.35], ["Mo", -14.22, -11.12, -1.63], ["Mo", -12.57, -9.44, -3.19], ["Mo", -11.07, -7.84, -4.74], ["Mo", -9.5, -6.31, -6.34], ["Mo", -12.52, -12.56, -0.02], ["Mo", -10.94, -11.09, -1.64], ["Mo", -9.43, -9.44, -3.19], ["Mo", -7.85, -7.85, -4.71], ["Mo", -6.35, -6.3, -6.35], ["Mo", -4.78, -4.73, -7.92], ["Mo", -12.53, -15.78, 3.17], ["Mo", -11.02, -14.2, 1.55], ["Mo", -9.42, -12.61, -0.01], ["Mo", -7.85, -11.03, -1.6], ["Mo", -6.3, -9.46, -3.16], ["Mo", -4.77, -7.92, -4.81], ["Mo", -3.26, -6.25, -6.33], ["Mo", -9.42, -15.75, 3.11], ["Mo", -7.92, -14.16, 1.53], ["Mo", -6.3, -12.6, -0.04], ["Mo", -4.74, -11.05, -1.61], ["Mo", -3.17, -9.46, -3.19], ["Mo", -1.54, -7.91, -4.8], ["Mo", -4.74, -14.18, 1.45], ["Mo", -3.19, -12.6, -0.01], ["Mo", -1.64, -10.98, -1.6], ["Mo", -0.07, -9.49, -3.13], ["Mo", -1.57, -14.27, 1.58], ["Mo", 1.64, -14.2, 1.61], ["Mo", -15.84, -6.22, -3.24], ["Mo", -12.55, -6.22, -3.22], ["Mo", -10.95, -7.85, -1.64], ["Mo", -9.42, -6.3, -3.16], ["Mo", -7.86, -4.77, -4.8], ["Mo", -12.57, -12.6, 3.14], ["Mo", -10.93, -11.1, 1.56], ["Mo", -9.41, -9.47, -0.07], ["Mo", -7.88, -7.9, -1.61], ["Mo", -6.31, -6.3, -3.18], ["Mo", -4.8, -4.71, -4.82], ["Mo", -11.02, -14.21, 4.7], ["Mo", -9.37, -12.64, 3.11], ["Mo", -7.86, -11.05, 1.53], ["Mo", -6.31, -9.47, -0.03], ["Mo", -4.78, -7.94, -1.61], ["Mo", -1.61, -4.6, -4.77], ["Mo", -9.44, -15.74, 6.28], ["Mo", -7.95, -14.21, 4.71], ["Mo", -6.29, -12.58, 3.11], ["Mo", -4.76, -11.02, 1.49], ["Mo", -3.18, -9.46, -0.04], ["Mo", -1.54, -7.89, -1.6], ["Mo", -4.64, -14.26, 4.78], ["Mo", -1.6, -10.97, 1.57], ["Mo", -0.08, -9.46, 0.03], ["Mo", -1.52, -14.19, 4.79], ["Mo", -0.03, -12.62, 3.14], ["Mo", -12.58, -12.61, 6.37], ["Mo", -14.21, -4.67, -1.61], ["Mo", -14.29, -7.82, 1.52], ["Mo", -12.58, -6.19, 0.01], ["Mo", -11.07, -4.75, -1.58], ["Mo", -11.1, -7.88, 1.46], ["Mo", -9.44, -6.29, -0.02], ["Mo", -7.86, -4.79, -1.58], ["Mo", -6.33, -3.17, -3.16], ["Mo", -9.41, -9.44, 3.1], ["Mo", -7.88, -7.95, 1.47], ["Mo", -6.31, -6.32, -0.03], ["Mo", -4.79, -4.68, -1.61], ["Mo", -3.21, -3.19, -3.2], ["Mo", -11.05, -14.18, 7.81], ["Mo", -9.38, -12.65, 6.35], ["Mo", -7.91, -11.04, 4.65], ["Mo", -6.31, -9.47, 3.12], ["Mo", -4.74, -7.97, 1.57], ["Mo", -1.53, -4.66, -1.56], ["Mo", -7.86, -14.29, 7.89], ["Mo", -4.73, -11.01, 4.69], ["Mo", -3.2, -9.51, 3.11], ["Mo", -1.54, -7.9, 1.59], ["Mo", -0.09, -6.26, 0.02], ["Mo", -3.14, -12.62, 6.33], ["Mo", -1.54, -11.01, 4.77], ["Mo", -0.05, -9.54, 3.1], ["Mo", -0.05, -12.6, 6.36], ["Mo", 1.59, -11.05, 4.78], ["Mo", -14.16, -4.73, 1.54], ["Mo", -12.62, -6.26, 3.15], ["Mo", -11.09, -4.68, 1.51], ["Mo", -9.45, -3.16, -0.01], ["Mo", -12.6, -9.41, 6.35], ["Mo", -11.12, -7.88, 4.77], ["Mo", -7.9, -4.68, 1.48], ["Mo", -6.31, -3.15, 0.0], ["Mo", -11.04, -11.04, 7.79], ["Mo", -9.39, -9.45, 6.34], ["Mo", -7.92, -7.89, 4.66], ["Mo", -4.74, -4.61, 1.58], ["Mo", -3.21, -3.16, 0.05], ["Mo", -7.86, -10.98, 7.83], ["Mo", -4.63, -7.85, 4.72], ["Mo", -3.18, -6.27, 3.12], ["Mo", -1.54, -4.68, 1.62], ["Mo", 0.01, -3.19, 0.06], ["Mo", -0.04, -6.27, 3.1], ["Mo", -12.64, -3.15, 3.15], ["Mo", -12.63, -6.28, 6.3], ["Mo", -11.13, -4.67, 4.71], ["Mo", -9.48, -3.16, 3.15], ["Mo", -7.83, -1.62, 1.62], ["Mo", -7.92, -4.65, 4.69], ["Mo", -6.32, -3.14, 3.16], ["Mo", -4.73, -1.55, 1.59], ["Mo", -3.2, -6.32, -12.6], ["Sb", -1.64, -14.3, -7.98], ["Sb", -12.64, -12.6, -6.29], ["Sb", -12.63, -18.9, 0.05], ["Sb", -9.42, -15.78, -3.11], ["Sb", -14.13, -14.12, -1.61], ["Sb", -9.46, -9.43, -6.35], ["Sb", -1.68, -7.94, -7.95], ["Sb", 0.0, -12.6, -3.15], ["Sb", -6.28, -15.76, 3.13], ["Sb", -0.01, -12.6, 0.06], ["Sb", -14.18, -7.67, -1.62], ["Sb", -12.54, -9.57, -0.07], ["Sb", -3.17, -6.3, -3.25], ["Sb", -3.15, -12.62, 3.14], ["Sb", -12.71, -9.37, 3.13], ["Sb", -10.94, -11.1, 4.77], ["Sb", -3.19, -6.29, 0.05], ["Sb", -6.28, -12.68, 6.31], ["Sb", -9.54, -6.32, 3.06], ["Sb", -6.27, -6.29, 3.13], ["Sb", -1.58, -1.59, -1.57], ["Sb", -9.42, -12.6, 9.42], ["Sb", -6.28, -9.37, 6.24], ["Sb", -1.65, -7.9, 4.74]]}, "run_times": ["relaxations with the learned potential PET-MAD, and not DFT, 4 runs (200 atoms): 21 to 41 s each on 4 vCPUs (AMD EPYC, Intel Xeon).", "PBEsol relaxation, in VASP, 5 runs (200 atoms): 509 to 3,739 s each on 32 vCPUs (AMD EPYC).", "r²SCAN single point with optical matrix elements, in VASP, 6 runs (200 atoms): 2,181 to 5,103 s each on 32 vCPUs (AMD EPYC, Intel Xeon).", "PBEsol single point with optical matrix elements, in VASP, 6 runs (200 atoms): 1,168 to 2,708 s each on 32 vCPUs (AMD EPYC, Intel Xeon).", "LDA single point with optical matrix elements, in VASP, 6 runs (200 atoms): 1,130 to 3,944 s each on 32 vCPUs (AMD EPYC, Intel Xeon)."]}